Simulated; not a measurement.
{"formula": "MgMn6Nb4O18", "space_group": "P3", "property": "refractive index and optical absorption", "method": {"name": "r²SCAN+U by independent particles, moved to HSE06's gap, without excitons, local fields, phonons or spin–orbit coupling", "program": "dft", "known_error": "We have no test on magnets, and in our tests on 54 other crystals with direct gaps over 1.2 eV, it missed the refractive index measured below the gap by 3% on average."}, "notes": ["HSE06 can hold up moments and open a false gap in a compound that is really a metal, as many with one d electron or a mixed valence are.", "The onsets share the error of HSE06's gap. In our tests on 44 magnetic insulators of 3d metals, HSE06 missed the measured gap, mostly an edge of absorption, by 0.7 eV on average, and was usually too wide.", "Coordinates of k are in the reciprocal axes of the conventional cell.", "The remaining notes are on the crystal's structure and ground state.", "In our tests on oxides of divalent Mn or Ni, the gap in r²SCAN with a U was mostly too narrow, by up to 1.8 eV.", "r²SCAN+U can choose the wrong magnetic order, or give one to a crystal that really has none."], "caution": "Some of these results are doubtful; see the notes after them.", "structure": {"cell": {"a": 5.22, "c": 14.438}, "sites": [["Mg", "1a", 0, 0, 0.0011], ["Mn", "1a", 0, 0, 0.2089], ["Mn", "1a", 0, 0, 0.6962], ["Mn", "1b", "1/3", "2/3", 0.1624], ["Mn", "1b", "1/3", "2/3", 0.3709], ["Mn", "1b", "1/3", "2/3", 0.6741], ["Mn", "1b", "1/3", "2/3", 0.8871], ["Nb", "1c", "2/3", "1/3", 0.0438], ["Nb", "1c", "2/3", "1/3", 0.338], ["Nb", "1c", "2/3", "1/3", 0.5506], ["Nb", "1c", "2/3", "1/3", 0.833], ["O", "3d", 0.0044, 0.6483, 0.7791], ["O", "3d", 0.0273, 0.3773, 0.2794], ["O", "3d", 0.3219, 0.2949, 0.1052], ["O", "3d", 0.3464, 0.0283, 0.6093], ["O", "3d", 0.3747, 0.0543, 0.9441], ["O", "3d", 0.422, 0.4076, 0.4318]], "relaxed_in": "r²SCAN+U (U = 1.7 eV on Mn)", "starting_structure": "a calculated one from the Materials Project"}, "values": {"refractive_index_at_long_wavelengths": 2.27, "electronic_permittivity": 5.16, "refractive_index_at_589_nm": 2.35, "refractive_index_at_589_nm_by_polarisation": {"across c": 2.42, "along c": 2.2}, "birefringence_at_long_wavelengths": 0.078, "birefringence_at_589_nm": 0.216, "abbe_number": null, "onset_of_direct_absorption_at_1_per_μm_eV": 1.73, "onset_above_band_gap_eV": 0.47, "onset_of_direct_absorption_at_10_per_μm_eV": 3.27, "direct_absorption_at_589_nm_per_μm": 2.5, "efficiency_of_an_ideal_solar_cell_0.5_μm_thick_by_direct_absorption_percent": 20.4}, "ground_state": {"method": "r²SCAN+U", "program": "dft", "energy_above_hull_meV_per_atom": 71, "magnetic_order": "ferrimagnetic", "kind_of_order_is_decided_in_this_method": false}, "notes_on_the_results": {"notes": ["Every transition is moved up by 0.76 eV, which makes the least direct gap 1.35 eV, as in HSE06. The band gap in HSE06 is 1.26 eV, and without a phonon or the flip of a spin nothing is absorbed between the two.", "The transition across r²SCAN+U's least direct gap, at a point near k = (0.67, −0.33, 0.06), is forbidden or nearly so: its Kane energy 2|p|²/m is under 0.01 eV. No transition at that point up to 3.0 eV higher has a mean Kane energy of 1 eV.", "Direct absorption that is under 1 per μm, but can still matter in a thick piece, begins at the least direct gap of 1.35 eV.", "Some polarisation reaches 1 per μm at 1.36 eV, and at 1.74 eV all of them do, a spread of 0.38 eV. By axis, it is first reached at 1.74 eV across c and 1.36 eV along c. In between, the strongest absorption falls back to 1.2 per μm, at 1.70 eV.", "Up to 8 eV, the mean ε₂, smoothed by 0.1 eV, has peaks of 0.58 at 2.0 eV, 4.3 at 4.7 eV and 4.6 at 6.1 eV.", "Light of 589 nm lies above the direct gap, so the index there is the real part of a complex one, which we haven't tested and which can change fast with the wavelength. The mean index doesn't rise from 656 nm to 486, where it is 2.50 and 2.42, so it has no Abbe number.", "Sunlight (AM1.5G) offers 37.2 mA/cm² above the band gap of 1.26 eV, of which a film 500 nm thick on a mirror, with no reflection at its front, absorbs 23.3 by direct transitions. With only the radiative loss of a perfect absorber with that gap, a film's efficiency would be 20.4%. That is as uncertain as the absorption near the edge.", "The shift exceeds the gap that it corrects, so the strength of the absorption near the edge is uncertain. Where that absorption is strong, the index is uncertain too, even at long wavelengths. In a magnet one shift for all transitions is crude, and those within an ion's own shell, which colour many such crystals, are missing.", "The remaining notes are on the crystal's structure and ground state.", "The magnetic order is undecided, since the lowest states are too close to rank with confidence."]}, "run_times": {"this_property": ["HSE06 single point with band energies (29 atoms, 32 k-points, bands at 3 k-points, spin-polarised): 2.3 min on 16 vCPUs (AMD EPYC).", "r²SCAN+U single point with independent-particle optics (29 atoms, 150 k-points, 75-point k-mesh for the optics, 259 bands, k·p interpolation between the k-points, spin-polarised): 1.9 min on 16 vCPUs (AMD EPYC).", "r²SCAN+U single point with independent-particle optics (29 atoms, 150 k-points, 1 k-point for the optics, 86 empty bands, spin-polarised): 2.9 min on 16 vCPUs (AMD EPYC).", "Together these used 1.9 vCPU-hours."]}}